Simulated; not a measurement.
{"formula": "Y4PtTe2Se", "space_group": "P2/m", "property": "band gap", "method": {"name": "HSE06, without phonons or spin–orbit coupling", "program": "dft", "known_error": "In our tests HSE06 closed several narrow gaps, of up to 0.3 eV, and an optical one of 0.75 eV. A zero can also be false where the real crystal has a lower symmetry."}, "notes": ["The calculation keeps the crystal's symmetry, so it could miss a gap that needs orbitals or charges to order, or atoms to pair."], "values": {"band_gap_eV": 0.0, "band_gap_with_spin_orbit_eV": null}, "structure": {"cell": {"a": 7.388, "b": 4.123, "c": 7.46, "beta": 108.86}, "sites": [["Y", "2m", 0.2508, 0, 0.7769], ["Y", "2n", 0.2216, 0.5, 0.2109], ["Pt", "1a", 0, 0, 0], ["Te", "1f", 0, 0.5, 0.5], ["Te", "1g", 0.5, 0, 0.5], ["Se", "1e", 0.5, 0.5, 0]], "relaxed_in": "r²SCAN+rVV10", "starting_structure": "a calculated one from the Alexandria database"}, "ground_state": {"method": "r²SCAN+rVV10", "program": "dft", "energy_above_hull_meV_per_atom": 27, "band_gap_eV": 0.0, "band_gap_with_spin_orbit_eV": 0.0, "magnetic_order": "none"}, "notes_on_the_results": {"notes": ["HSE06 with spin–orbit coupling wasn't run, since so plain a metal would have no gap with it either."]}, "run_times": {"this_property": ["HSE06 single point with band energies (8 atoms, 80 k-points, bands at 12 k-points): 32 s on 16 vCPUs (AMD EPYC).", "HSE06 single point (8 atoms, 80 k-points): 17 s on 16 vCPUs (AMD EPYC).", "Together these used 13 vCPU-minutes."]}}